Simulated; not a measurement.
{"formula": "HoVO4", "space_group": "I4_1/amd", "property": "the thermal expansion, the Grüneisen parameter, and the volume and bulk modulus when warm", "method": {"name": "quasi-harmonic phonons, starting from the crystal as relaxed in r²SCAN", "program": "The DFT code; the learned potential PET-OMat; the learned potential PET-MAD", "settings": {"functional": "PBEsol", "axes": false}, "run_in": "PBEsol", "by_quantity": ["bulk modulus: PBEsol, Reuss's bound at 300 K, on the crystal relaxed again in that", "Grüneisen parameter: PBEsol, quasi-harmonic to first order, at 300 K, on the crystal relaxed again in that", "heat capacity: PBEsol, quasi-harmonic to first order, at constant pressure, with the electrons' part, if any, at 300 K, on the crystal relaxed again in that", "linear thermal expansion: PBEsol, quasi-harmonic to first order, at 300 K, on the crystal relaxed again in that; a mean over directions", "mean linear thermal expansion: PBEsol, quasi-harmonic to first order, on the crystal relaxed again in that; a mean over directions"], "in_general": "Phonons at a few wavevectors are calculated with the crystal pulled and pushed, after relaxing it in the chosen functional. Grüneisen's relation gives the expansion, at the volume of 0 K. Further anharmonicity and magnetic disorder are left out. For 50 simple crystals at 300 K, PBEsol and r²SCAN were typically 5–10% off measurement, and one time in ten a quarter off (Adachi, 2009; Corruccini and Gniewek, 1961; others). The DFT code gives the forces and stresses. Our own scripts take the compliance and the phonons by finite differences, and sum over the modes. Learned potentials, on structures that they relaxed, usually guide the choice of wavevectors and swelling.", "caveats": ["This first-order formula was chosen here over the full quasi-harmonic one because it matched measured expansions better, and this crystal may have been among those compared.", "Our PAW files hold the 4f electrons of Ho in the core, as those of a trivalent ion, so its 4f moments and levels are left out unless a method treats that shell by name."]}, "caution": "Some of these results are doubtful; see the notes after them.", "structure": {"origin_choice": 2, "cell": {"a": 7.09, "c": 6.25}, "sites": [["Ho", "4a", 0, 0.75, 0.125], ["V", "4b", 0, 0.25, 0.375], ["O", "16h", 0, 0.0653, 0.2001]], "relaxed_in": "r²SCAN", "starting_structure": "a measured one from the Crystallography Open Database"}, "values": {"mean_linear_thermal_expansion_at_300_K_by_PBEsol_in_10⁻⁶/K": 3.4, "mean_linear_thermal_expansion_from_300_to_1000_K_by_PBEsol_in_10⁻⁶/K": 4.4, "mean_Grüneisen_parameter_at_300_K_by_PBEsol": 0.6, "thermal_pressure_coefficient_at_300_K_by_PBEsol_in_MPa/K": 1.44, "Reuss_bulk_modulus_at_300_K_by_PBEsol_in_GPa": "138.5 (and 143.1 at 0 K without vibrations)", "heat_capacity_at_constant_pressure_at_300_K_by_PBEsol_in_J/(K·mol_of_atoms)": 18.7, "volume_at_300_K_with_vibrations_by_PBEsol_in_Å³_per_atom": "13.05 (and 12.96 without them)", "mean_linear_thermal_expansion_at_300_K_in_the_full_quasi-harmonic_approximation_by_PBEsol_in_10⁻⁶/K": 3.5, "share_of_the_positive_part_of_the_expansion_at_300_K_that_modes_with_a_negative_Grüneisen_parameter_cancel_by_PBEsol_in_%": 31}, "notes_on_the_results": {"notes": ["Thermal expansion, quasi-harmonic to first order, in the DFT code with PBEsol, after relaxing the crystal again in that method, to 12.96 Å³ per atom. The calculation is without spin, as the crystal had no moments in r²SCAN. The phonons are frozen waves at 3 special wavevectors, in supercells of up to 48 atoms, with the crystal pulled and pushed by up to 0.8%. As a check, a set that samples the zone more coarsely (one special wavevector, in a supercell of 24 atoms) gives a mean coefficient of 3.6 × 10⁻⁶/K and a mean Grüneisen parameter of 0.63. Both sets were chosen from the lattice alone, since none of the learned potentials could guide the choice.", "At 300 K the mean linear coefficient is 3.4 × 10⁻⁶/K. The mean coefficient is 1.2 at 100 K, 2.6 at 200 K, 3.9 at 400 K, 4.3 at 500 K, 4.6 at 700 K, 4.9 at 1000 K and 4.9 at 1300 K, and averages 4.4 from 300 to 1000 K. The modes and the stiffness are kept as at 0 K, so a real crystal's coefficient usually rises further when hot.", "At 300 K the coefficient is the mean Grüneisen parameter, 0.60, times the heat capacity, 2.38 J/(K cm³), over three times the bulk modulus, 139.6 GPa by Reuss's bound, all at the volume that zero-point motion gives at 0 K. The first two multiply to the thermal pressure coefficient, by which the pressure rises at fixed volume: 1.44 MPa/K. The full quasi-harmonic approximation, which lets the crystal soften as it swells and here, as a simplification, takes each frequency as a straight line in the strain, gives 3.5 × 10⁻⁶/K, and in insulators tends to overshoot.", "The lowest third of the modes, at 135 cm⁻¹ on average and with 45% of their kinetic energy on Ho, have a Grüneisen parameter of 0.16, and add 0.4 × 10⁻⁶/K to the mean coefficient. For the middle third (284 cm⁻¹, 79% on O) those are 0.95 and 2.1, and for the highest (715 cm⁻¹, 80% on O) 0.89 and 1.0. In the coarser set of wavevectors the parameters differ from these by up to 0.13, and the frequencies by up to 2%.", "Modes with a negative Grüneisen parameter, which stiffen as the crystal swells, take 1.5 × 10⁻⁶/K from the mean coefficient, which is 31% of what the rest adds. In the coarser set that share is 33%. They lie at 126 cm⁻¹ on average, with 75% of their kinetic energy on O.", "Zero-point motion changes the static crystal's volume by +0.51%, and warming to 300 K by a further +0.16%, which makes 13.05 Å³ per atom. That takes the bulk modulus from the static crystal's 143.1 GPa to 138.5. The heat capacity at 300 K is 18.7 J/(K·mol of atoms) at constant volume, and 18.7 at constant pressure.", "The calculated modes' frequencies follow, in cm⁻¹ at the volume of 0 K, with each one's Grüneisen parameter under an even pressure in brackets. At q = (1/2, 0, 0), which stands for 50.0% of the zone: 37 (−3.09), 61 (0.17), 106 (1.12), 114 (1.22), 126 (2.40), 126 (2.67), 135 (−3.73), 161 (−0.14), 162 (−0.24), 176 (−0.32), 178 (−0.04), 200 (0.28), 208 (1.88), 232 (1.61), 247 (2.88), 250 (1.74), 252 (2.29), 269 (1.84), 270 (−0.59), 297 (−0.03), 316 (−0.12), 327 (0.25), 331 (0.15), 375 (0.29), 398 (0.71), 431 (0.72), 454 (0.85), 477 (0.83), 785 (1.02), 810 (1.01), 833 (0.99), 846 (0.93), 867 (0.96), 887 (0.99), 893 (0.95), 917 (0.96). At q = (0, 0, 1/2), which stands for 25.0% of the zone: 2 × 67 (−0.02), 2 × 91 (0.42), 112 (−6.31), 2 × 139 (−0.82), 141 (1.58), 159 (1.21), 2 × 188 (2.72), 197 (−1.24), 222 (1.26), 2 × 246 (3.25), 261 (0.89), 271 (−0.67), 2 × 290 (1.05), 2 × 313 (0.19), 314 (−0.21), 2 × 334 (0.03), 377 (0.79), 411 (0.91), 448 (0.88), 514 (0.76), 2 × 798 (0.98), 804 (1.12), 2 × 835 (0.95), 886 (0.94), 893 (0.96), 960 (0.88). At q = (1/2, 1/2, 1/2), which stands for 25.0% of the zone: 2 × 111 (1.04), 2 × 115 (2.45), 2 × 136 (−1.68), 2 × 141 (0.70), 2 × 165 (0.64), 2 × 190 (0.62), 2 × 242 (1.02), 2 × 253 (2.25), 2 × 262 (1.66), 2 × 295 (0.04), 2 × 323 (−0.19), 2 × 354 (−0.02), 2 × 398 (0.90), 2 × 465 (0.89), 2 × 792 (1.05), 2 × 815 (1.04), 2 × 885 (0.94), 2 × 916 (0.91). Here q is in the reciprocal axes of the conventional cell.", "In DFT the crystal is stable at the wavevectors that were calculated, at the volume that it has at rest. But in the learned potential PET-OMat, which relaxes the structure in place of DFT, the crystal has an imaginary mode of 36i cm⁻¹ at rest or under a slight strain. None of the distortions that DFT tried, frozen in with nothing relaxed, lowers its energy noticeably. If it has a very soft mode after all, DFT's wavevectors miss what that adds. Left out are defects, melting and other changes of phase, and any anharmonicity beyond the modes' shift with strain."], "on_the_method": {"caveats": ["In DFT the crystal is stable at the wavevectors that were calculated, at the volume that it has at rest. But in the learned potential PET-OMat, which relaxes the structure in place of DFT, the crystal has an imaginary mode of 36i cm⁻¹ at rest or under a slight strain."]}}, "run_times": {"this_calculation": ["PBEsol single point, 43 runs: from 3 s (12 atoms, 4×4×4 k-mesh) to 51 s (24 atoms, 60 k-points) on 4 vCPUs, summing to 15 min.", "PBEsol single point, 24 runs (48 atoms): from 13 s (24 k-points) to 49 s (3×3×3 k-mesh) on 16 vCPUs, summing to 8.6 min.", "PBEsol relaxation (12 atoms, 4×4×4 k-mesh, 5 steps): 15 s on 4 vCPUs (AMD EPYC).", "The learned potential PET-OMat, relaxation, and quasi-harmonic phonons in supercells (12-atom unit cell): 63 s on 4 vCPUs (AMD EPYC).", "The learned potential PET-OMat, search for soft phonons and shears in small supercells, with nothing relaxed (12-atom unit cell, 4 irreducible q-points): 27 s on 4 vCPUs (AMD EPYC).", "The learned potential PET-MAD, search for soft phonons and shears in small supercells, with nothing relaxed (12-atom unit cell, 4 irreducible q-points): 34 s on 4 vCPUs (AMD EPYC).", "Together these used 3.4 vCPU-hours."]}}